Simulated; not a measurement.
{"title": "Diffusion of Pd through RuAl, by Al vacancies", "series": ["Guests in RuAl, on the Al site", "Pd in intermetallic compounds, on a host atom's site"], "method": "Plane-wave PAW DFT in our DFT code, in a neutral periodic cell of the ideal crystal, of fixed size, at 0 K, with no zero-point energy or spin–orbit coupling. The learned potential PET-MAD-S 1.6 proposed starting structures, and gives none of the values. r²SCAN relaxed them with quicker settings: a 2×2×2 k-mesh, a smearing of 0.2 eV, coarser grids, larger cores for a host's late metals, and plane waves that fade out around 390 eV. r²SCAN's energies are single points at those structures, on a 5×5×5 mesh (interpolated from a coarser one) with that cutoff at 450 eV and a search for lower electronic and magnetic states, and are extrapolated from a smearing of 0.1 eV to none. PBEsol, RPBE and optB86b-vdW gave single points on the coarse mesh, with spin only where r²SCAN has moments and with those structures stretched to each one's own lattice, and take r²SCAN's correction for the mesh.", "search": "The potential found 16 forms and tried 63 paths between them. r²SCAN then made 18 relaxations, screened the saddles that could matter by single points, and made 6 climbing-image elastic bands, from bent starts. No saddle's vibrations were calculated. The search allows one vacancy, within 5.4 Å of the guest, and at most one host atom on a wrong site, so it leaves out clusters of vacancies. This is diffusion through the perfect lattice, while in a real film grain boundaries are often much faster.", "definitions": "The migration barrier is the highest saddle of the lowest path found on which the guest can travel without end, over the defect's lowest form. The pair has to travel as a whole, so the vacancy must also get round the guest, or leave it and come back. A binding energy is positive where the two attract. The activation energies are the highest saddle over the lone guest on its site, with and without the cost of making the vacancy, and hold at low temperature while few guests are paired. But where a vacancy costs less than the binding energy, most guests on these sites are paired in equilibrium, so the one with equilibrium vacancies counts from the pair, and equals the migration barrier. Clusters aren't allowed for. A guest that prefers another sort of site has to pay that difference too. A removed host atom goes to a reservoir at either of two limits. Each is where the host meets that pure element (hexagonal close-packed Ru; face-centred cubic Al) or, if that comes first, where the other element's vacancies cost nothing. Each method has its own limits, which are named as in r²SCAN. These are outer bounds, which ignore antisites, the host's other compounds and any that the guest would form. A relaxation volume is by how much the defect would swell a free crystal, and directions are on the conventional cell's three axes.", "known_errors": "Against measurements, the main method's activation energies with equilibrium vacancies, taken at a pure element's chemical potential or midway between the two and not at these records' narrower limits, were 51% off on average (2.25 eV, and at worst 101% too high, for Mo in MoSi₂) for 10 cases in TiC, ZrC, NbC, NiAl, MoSi₂, TiSi₂, CoSi₂ and TiN, and 9 were too high. That misses our mark for the values. The other functionals erred alike. The cell's size and the search's limits explain a part. The rest, which wasn't tested, is probably that real samples are off stoichiometry, and diffuse by clusters of defects or along boundaries. So diffusion in a real film may be many decades faster. The barrier wasn't checked apart from the other terms. In tests, a final mesh 1.6 times as dense moved 9 barriers by 0.01 eV on average (0.4% of their size, and 0.03 eV at most), and 21 vacancies' formation energies by 0.03 eV on average (1.4% of their size, and 0.13 eV at most). Cells of twice the size moved 14 barriers by 0.09 eV on average (3.0% of their size, and 0.39 eV at most), and 12 vacancies' formation energies by 0.07 eV on average (2.3% of their size, and 0.29 eV at most). VASP in our DFT code's place moved 7 barriers by 0.01 eV on average (0.3% of their size, and 0.02 eV at most), and 4 vacancies' formation energies by 0.01 eV on average (0.3% of their size, and 0.02 eV at most). The search can miss a lower path or form. Of 53 routes that a test searched again, twice as hard and with other potentials, 4 ended with a saddle or a resting form over 0.1 eV lower, and 2 with one that much higher, by up to 23% of the barrier. Binding energies are less sure in proportion. The denser mesh moved 7 of them by 0.03 eV on average (9% of their size, and 0.06 eV at most), and the larger cells moved 10 by 0.04 eV (10%, and 0.14 eV at most).", "doubts": ["Some of these results are doubtful; see the notes after them."], "host": {"name": "RuAl", "structure": "CsCl type", "space_group": "Pm-3m (221)", "r²SCAN lattice constants, Å": [2.983, 2.983, 2.983], "r²SCAN bulk modulus, GPa": 220, "supercell": "108 sites, at least 12.66 Å from their images", "formation energy, eV per atom": {"r²SCAN": -0.71, "PBEsol": -0.63, "RPBE": -0.63, "optB86b-vdW": -0.63}, "r²SCAN mean Bader charges, e": {"Ru": -2.12, "Al": 2.12}, "r²SCAN chemical potentials, in eV from the pure elements'": {"Ru-rich": {"Ru": 0.0, "Al": -1.42}, "Al-rich": {"Ru": -1.42, "Al": 0.0}}}, "values": {"migration barrier, eV": {"r²SCAN": 3.35, "PBEsol": 3.4, "RPBE": 2.97, "optB86b-vdW": 3.17}, "vacancy's formation energy, eV": {"against pure Al": {"r²SCAN": 3.77, "PBEsol": 3.79, "RPBE": 3.54, "optB86b-vdW": 3.7}, "Ru-rich": {"r²SCAN": 2.35, "PBEsol": 2.54, "RPBE": 2.27, "optB86b-vdW": 2.45}, "Al-rich": {"r²SCAN": 3.77, "PBEsol": 3.79, "RPBE": 3.54, "optB86b-vdW": 3.7}}, "activation energy with equilibrium vacancies, eV": {"Ru-rich": {"PBEsol": 5.52, "RPBE": 4.81, "optB86b-vdW": 5.21}, "Al-rich": {"PBEsol": 6.77, "RPBE": 6.08, "optB86b-vdW": 6.47}}, "the lone vacancy": "It rebuilds itself, which gains 0.94 eV in r²SCAN with the quicker settings. Empty or shared site: Ru. An atom of Ru stands on a site of Al.", "the path's highest hop that moves the guest": {"note": "Only converged hops that the travel needs count here, and not any that merely lead to its start, so the printed path can have a higher one.", "in which": "the guest moves 2.34 Å", "its top over the lowest pair, eV": {"r²SCAN": 1.26, "PBEsol": 1.19, "RPBE": 1.01, "optB86b-vdW": 1.07}}, "directions": "That barrier is for travel in all three dimensions."}, "rates": {"about": "Each is log₁₀ of a rate in s⁻¹, as ν exp(−E/kT) with that functional's energy. ν is 4.4 THz, the frequency in a sine-shaped well of the limiting hop's r²SCAN height, length and mass. That leaves out the entropy and the number of equivalent hops, which can add two or more decades, and an error of 0.1 eV is 0.75 decades at 400 °C.", "one pair's passages over the highest saddle": {"100 °C": {"r²SCAN": -32.6, "PBEsol": -33.2, "RPBE": -27.4, "optB86b-vdW": -30.2}, "400 °C": {"r²SCAN": -12.4, "PBEsol": -12.8, "RPBE": -9.6, "optB86b-vdW": -11.1}, "800 °C": {"r²SCAN": -3.1, "PBEsol": -3.3, "RPBE": -1.3, "optB86b-vdW": -2.3}}}, "the lowest form, in r²SCAN": {"form": "The guest is on a site of Ru, 0.06 Å from its centre. Empty or shared site: Al (2.6 Å from the guest). An atom of Ru (2.7 Å from the guest) stands on a site of Al.", "guest's nearest atoms' distances, Å": {"Al": [2.59, 2.6, 2.6, 2.63, 2.64, 2.64], "Ru": [2.71, 2.89, 2.94, 2.95, 2.96, 2.96, 3.0]}, "guest's Bader charge, e": -1.3, "guest's Bader volume, Å³": 19.7, "guest's moment, μB": 0.03, "relaxation volume, Å³": -2.0, "atoms around the guest (x y z from it, Å)": "Al 1.49 -1.50 1.50; Al 1.46 1.51 1.53; Al 1.46 -1.52 -1.52; Al -1.57 -1.50 1.49; Al -1.55 -1.49 -1.52; Al -1.56 1.52 1.49; Ru -1.47 1.61 -1.61; Ru 2.89 0.07 -0.06; Ru 0.00 2.94 -0.05; Ru 0.01 0.05 -2.95; Ru -0.05 -2.96 -0.01; Ru -0.05 0.00 2.96; Ru -3.00 0.04 -0.03"}, "the highest saddle, in r²SCAN": {"on a hop in which": "an atom of Ru moves 2.83 Å", "that atom's nearest atoms' distances, Å": {"Ru": [2.29, 2.3, 2.38], "Pd": [2.62], "Al": [2.96, 2.96]}, "guest's nearest atoms' distances, Å": {"Al": [2.56, 2.56, 2.63, 2.63, 2.66, 2.66], "Ru": [2.62, 2.9, 2.92, 2.92, 2.92, 2.99, 3.26]}, "guest's Bader charge, e": -1.3, "guest's Bader volume, Å³": 19.5, "guest's moment, μB": 0.0, "relaxation volume, Å³": 4.6, "atoms around the guest (x y z from it, Å)": "Al -1.55 -1.45 1.43; Al 1.55 -1.46 1.43; Ru 0.00 1.62 -2.06; Al 1.50 1.57 1.48; Al -1.50 1.57 1.48; Al 1.56 -1.52 -1.52; Al -1.56 -1.52 -1.52; Ru 0.00 0.05 2.90; Ru 2.91 0.14 -0.14; Ru -2.91 0.14 -0.14; Ru 0.00 -2.92 -0.08; Ru 0.00 2.98 -0.10; Ru 0.00 -0.34 -3.24"}, "path": {"about": "Energies here are r²SCAN's with the quicker settings, over form A, which is the lowest with the final ones. These hops can be repeated without end, and each round advances the guest by 1.72 Å along [1 -1 1] on average.", "forms": {"A": {"energy, eV": 0.0, "form": "The guest is on a site of Ru, 0.06 Å from its centre. Empty or shared site: Al (2.6 Å from the guest). An atom of Ru (2.7 Å from the guest) stands on a site of Al."}, "B": {"energy, eV": -0.02, "form": "The guest is on a site of Al, 0.25 Å from its centre. Empty or shared site: Ru (2.3 Å from the guest). An atom of Ru (2.6 Å from the guest) stands on a site of Al."}, "C": {"energy, eV": 0.18, "form": "The guest is on a site of Ru, 0.08 Å from its centre. Empty or shared site: Al (2.5 Å from the guest). An atom of Ru (2.7 Å from the guest) stands on a site of Al."}, "D": {"energy, eV": 0.22, "form": "The guest is on a site of Al, 0.18 Å from its centre. Empty or shared site: Ru (2.4 Å from the guest). An atom of Ru (3.9 Å from the guest) stands on a site of Al."}, "E": {"energy, eV": 1.27, "form": "The guest is on a site of Al, 0.04 Å from its centre. Empty site: Al (4.2 Å from the guest)."}}, "hops": [{"from": "B", "to": "A", "in which": "the guest moves 2.32 Å", "top, eV": 1.36}, {"from": "A", "to": "C", "in which": "an atom of Al moves 3.05 Å", "top, eV": 2.68}, {"from": "C", "to": "D", "in which": "the guest moves 2.34 Å", "top, eV": 1.12}, {"from": "D", "to": "E", "in which": "an atom of Ru moves 2.24 Å", "top, eV": 1.63}, {"from": "E", "to": "D", "in which": "an atom of Ru moves 2.24 Å", "top, eV": 1.63}, {"from": "D", "to": "C", "in which": "the guest moves 2.34 Å", "top, eV": 1.12}, {"from": "C", "to": "A", "in which": "an atom of Al moves 3.05 Å", "top, eV": 2.68}, {"from": "A", "to": "A", "in which": "an atom of Ru moves 2.83 Å", "top, eV": 3.18}, {"from": "A", "to": "B", "in which": "the guest moves 2.32 Å", "top, eV": 1.36}]}, "notes_on_the_results": {"doubts": ["The final run for the lowest pair fell 0.18 eV into another electronic or magnetic state, and the atoms weren't relaxed again.", "With the quicker settings r²SCAN also found a structure 1.16 eV under the lowest pair, in which two or more host atoms are on wrong sites. It isn't counted.", "The final run for another saddle fell 0.06 eV into another electronic or magnetic state, and the atoms weren't relaxed again.", "A host atom's hop limits the path, and atoms can take wrong sites well under its top. Cycles with two host atoms on wrong sites weren't tried, so the barrier is an upper bound.", "The final run for the lone vacancy fell 0.07 eV into another electronic or magnetic state, and the atoms weren't relaxed again."]}, "run_times": ["r²SCAN relaxation of the perfect supercell, in our DFT code (108 atoms): 33 s on 16 vCPUs (AMD EPYC).", "r²SCAN single points at the full cutoff, on the fine mesh with a search for lower electronic states, and on the coarse mesh, in our DFT code, 7 runs (107 to 108 atoms): 963 to 6,458 s each on 16 vCPUs (AMD EPYC, Intel Xeon).", "single points in PBEsol, RPBE, optB86b-vdW, in our DFT code, 4 runs (107 to 108 atoms): 70 to 2,370 s each on 8 vCPUs (AMD EPYC).", "relaxations of a reference crystal or molecule in each functional, in our DFT code, 8 runs (1 to 2 atoms): 5 to 15 s each on 8 vCPUs (AMD EPYC, Intel Xeon).", "a search for forms and paths with the learned potential PET-MAD-S 1.6, which only proposes structures (107 atoms): 655 s on 8 vCPUs (Intel Xeon).", "a stretch of the search for the lowest path, which is many r²SCAN relaxations and elastic bands, in our DFT code (107 atoms): 1,447 s on 16 vCPUs (Intel Xeon).", "a search for single sites' forms with the learned potential PET-MAD-S 1.6, which only proposes structures, 2 runs (107 to 108 atoms): 50 to 123 s each on 4 vCPUs (Intel Xeon).", "r²SCAN relaxations of one site, in our DFT code, 2 runs (107 to 108 atoms): 59 to 65 s each on 8 vCPUs (AMD EPYC)."]}